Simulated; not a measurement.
{"formula": "MgNbPd6", "space_group": "P4/mmm", "property": "surface energy and work function", "of": {"face": "(1 0 1)", "terminations": ["half a plane of MgPd, with 2 Pd at 0.88 Å beneath it as cut", "half a plane of MgPd, with 2 Pd at 0.88 Å beneath it as cut"]}, "method": {"name": "r²SCAN on a slab", "program": "dft", "known_error": "In our r²SCAN tests, work functions were 0.2 eV too low on average and up to 0.7 (37 faces of 16 crystals), and five elements' mean surface energies within 21% of measurement; compounds' are untested."}, "notes": ["The surface stress is rough: in our test on one face of a metal, it went from 0.8 to 1.9 N/m with the mesh and the thickness.", "The cut leaves half of one plane on each side, and a face that ends in a whole plane can have very different values.", "The slab's two sides end in the same planes, but their atoms may lie differently, so its energy and stress are their means, and any pair of numbers has one for each.", "The slab is bare and stoichiometric. A learned potential (PET-OMat) chose its cut and starting positions, from which r²SCAN relaxed it, with its middle held. A reconstruction may have been missed, and no other thickness was tried."], "structure": {"cell": {"a": 3.944, "c": 7.827}, "sites": [["Mg", "1a", 0, 0, 0], ["Nb", "1b", 0, 0, 0.5], ["Pd", "1c", 0.5, 0.5, 0], ["Pd", "1d", 0.5, 0.5, 0.5], ["Pd", "4i", 0, 0.5, 0.2564]], "relaxed_in": "r²SCAN", "starting_structure": "a calculated one from the Open Quantum Materials Database", "slab": {"atoms": 48, "thickness_A": 10.6, "surface_cell": {"a": 3.94, "b": 17.53, "gamma": 90.0}}}, "values": {"mean_surface_energy_J_per_m2": 1.97, "work_function_eV": [4.18, 4.19], "mean_tensile_surface_stress_averaged_over_directions_N_per_m": 1.6, "outer_atoms_move_out_from_slab_middle_A": [{"Mg": -0.13, "Pd": -0.11}, {"Mg": -0.14, "Pd": -0.1}]}, "ground_state": {"method": "r²SCAN", "program": "dft", "energy_above_hull_meV_per_atom": 0, "magnetic_order": "none"}, "notes_on_the_results": {"notes": ["The cut breaks 28.9 Pd–Pd (2.74 to 2.81 Å), 17.4 Mg–Pd (2.79 to 2.81 Å) and 11.6 Nb–Pd (2.74 to 2.79 Å) bonds per nm², for the two new faces together.", "Another cut of this face gives 1.96 J/m², as the mean of its two sides.", "Another cut of this face gives 1.99 J/m²."]}, "run_times": {"this_property": ["The learned potential PET-OMat, first guess at the structure, which DFT may not use (8 atoms): 10 s on 4 vCPUs (AMD EPYC).", "The learned potential PET-OMat, screening and relaxations of candidate slabs, 3 runs (at most 112 atoms): from 20 s (1 face) to 2.0 min (13 faces) on 16 vCPUs, summing to 2.9 min.", "r²SCAN relaxation in a fixed cell, 5 runs (cell with vacuum): from 19 s (16 atoms, 100 k-points, 4 steps) to 3.0 min (48 atoms, 30 k-points, 6 steps) on 16 vCPUs (Intel Xeon), summing to 8.1 min.", "r²SCAN single point, 4 runs: from 27 s (8 atoms, 1,666 k-points) to 88 s (8 atoms, 1,862 k-points) on 4 vCPUs (Intel Xeon), summing to 3.1 min.", "r²SCAN single point, 6 runs: from 30 s (16 atoms, 1,064 k-points) to 3.2 min (48 atoms, 56 k-points, cell with vacuum) on 16 vCPUs (Intel Xeon), summing to 8.5 min.", "Together these used 5.4 vCPU-hours.", "These runs were for 5 cuts of its faces together."]}}